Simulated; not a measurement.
{"formula": "Cu6AgSn", "space_group": "P-6m2", "property": "relaxed structure and formation energy", "method": {"name": "r²SCAN", "program": "our DFT code", "known_error": "On alloys and other crystals with few anions or none in our tests, it missed measured formation enthalpies by 0.05 eV per atom and volumes by 1.5% on average. Its competing phases and elements may have used any of our builds. Put on one zero, their energies agreed within 0.13 meV per atom in nine of ten, but about one magnetic run in fifty ended in another state."}, "notes": ["A learned potential took the relaxation's first steps, and DFT finished it. No distortion of lower symmetry was looked for, except any that an order of spins or orbitals brings, so the crystal may be unstable against one.", "The values with spin–orbit coupling rest on a further run, with no atom moved. All the others leave it out.", "The hull is built from a list of measured and predicted phases of these elements, in the same method. Most of those were relaxed by a learned potential and then loosely by DFT, which in a few left the potential's cell as it was.", "In our tests the cohesive energies of 22 transition metals missed by 0.4 eV per atom on average, and a compound carries its elements' errors in proportion.", "The states at the Fermi level are averaged over about 0.1 eV.", "A label such as Cu1 counts that element's sites, in the structure's order.", "The formation energy is relative to fcc Cu, fcc Ag and grey Sn.", "Our list of phases has no other structure of this formula, so none was compared.", "r²SCAN puts grey tin, the reference for Sn, about 0.1 eV per atom too far below white tin, the metal (against the real difference in Mehl et al., arXiv:2010.07168). So a metal's formation energy can be about 0.1 eV too high for each Sn atom, as our fit to measured intermetallics also finds, with a wide scatter. That changes its energy above the hull only where elemental Sn is a competing phase."], "structure": {"cell": {"a": 5.353, "c": 4.332}, "sites": [["Cu", "3j", 0.5086, 0.4914, 0], ["Cu", "3k", 0.8264, 0.1736, 0.5], ["Ag", "1a", 0, 0, 0], ["Sn", "1d", "1/3", "2/3", 0.5]], "relaxed_in": "r²SCAN", "before_relaxation": {"source": "a calculated one from the Alexandria database", "space_group": "Amm2", "cell": {"a": 4.384, "b": 5.573, "c": 9.158}, "sites": [["Cu", "2a", 0, 0, 0], ["Cu", "2b", 0.5, 0, 0.3188], ["Cu", "4d", 0, 0.2296, 0.2429], ["Cu", "4e", 0.5, 0.2333, 0.074], ["Ag", "2a", 0, 0, 0.5003], ["Sn", "2b", 0.5, 0, 0.8166]]}}, "values": {"formation_energy_eV_per_atom": 0.056, "energy_above_hull_meV_per_atom": 56, "cohesive_energy_eV_per_atom": 3.63, "band_gap_eV": 0.0, "states_at_fermi_level_per_eV_per_atom": 0.28, "unenhanced_sommerfeld_coefficient_mJ_per_K2_per_mol_of_atoms": 0.66, "density_g_per_cm3": 9.39, "volume_Å3_per_atom": 13.44, "magnetic_order": "none", "formation_energy_with_spin_orbit_eV_per_atom": 0.056, "band_gap_with_spin_orbit_eV": 0.0, "states_at_fermi_level_with_spin_orbit_per_eV_per_atom": 0.28, "dimensions_of_bonding": 3, "is_polar": false, "nearest_neighbours_Å": {"Cu–Cu": 2.54, "Cu–Ag": 2.68, "Cu–Sn": 2.68}, "neighbours": {"Cu1": "8 Cu (2 at 2.54, 4 at 2.62 and 2 at 2.81 Å), 2 Ag at 2.68 Å and 2 Sn at 2.71 Å [anticuboctahedron]", "Cu2": "8 Cu (2 at 2.56, 4 at 2.62 and 2 at 2.79 Å), 2 Sn at 2.68 Å and 2 Ag at 2.70 Å [anticuboctahedron]", "Ag": "12 Cu (6 at 2.68 and 6 at 2.70 Å) [anticuboctahedron]", "Sn": "12 Cu (6 at 2.68 and 6 at 2.71 Å) [anticuboctahedron]"}, "shortest_distances_of_other_pairs_Å": {"Ag–Sn": 3.77}, "lowest_mixture_of_other_formulas": [{"formula": "Cu", "share_of_atoms": 0.75}, {"formula": "Ag", "share_of_atoms": 0.125}, {"formula": "Sn", "share_of_atoms": 0.125}], "energy_above_that_mixture_meV_per_atom": 56}, "repeats": [{"of": "relaxation and ground state", "report": ["VASP relaxed Cu₆AgSn again in r²SCAN, from our DFT code's structure but with its own starting spins, with VASP's own PAW files and energies of the elements. Our DFT code's values are in brackets.", "It has space group Amm2 (within 0.1 Å of space group P-6m2), where our DFT code's has space group P-6m2, and no atom shifted by more than 0.012 Å within the cell.", "Formation energy: 0.057 eV per atom (0.056).", "Volume: 13.43 Å³ per atom (13.44).", "Gap: 0.00 eV (0.00)."], "run_times": {"this_calculation": ["The learned potential PET-OMat, finite-difference Hessian to precondition DFT's relaxation, 2 runs (8 atoms): 7 to 10 s each on 4 vCPUs (AMD EPYC)."]}}], "notes_on_the_results": {"notes": ["The crystal's relaxation began in space group Amm2 with 8 atoms in the primitive cell, and ended within 0.03 Å of the higher symmetry of space group P-6m2.", "No lower state came from starting with parallel spins."]}, "run_times": {"relaxation_and_ground_state": ["The learned potential PET-MAD, first guess at the structure, which DFT may not use (8 atoms): 15 s on 4 vCPUs (AMD EPYC).", "Our DFT code, r²SCAN single point, 4 runs (8 atoms): from 12 s (300 k-points, light settings) to 23 s (300 k-points, spin-polarised, light settings) on 4 vCPUs (AMD EPYC), summing to 71 s.", "Our DFT code, r²SCAN relaxation, 2 runs (8 atoms): 17 s (360 k-points, 8 steps) and 27 s (864 k-points, 7 steps) on 16 vCPUs (AMD EPYC).", "Our DFT code, r²SCAN single point with band energies (8 atoms, 420 k-points, bands at 317 k-points): 15 s on 16 vCPUs (AMD EPYC).", "Our DFT code, r²SCAN single point with density of states (8 atoms, 216 k-points, 1,728-point k-mesh for the density of states): 12 s on 16 vCPUs (AMD EPYC).", "Our DFT code, r²SCAN+SOC single point with density of states (8 atoms, 216 k-points, 1,728-point k-mesh for the density of states): 37 s on 16 vCPUs (AMD EPYC).", "Together these used 35 vCPU-minutes."]}}